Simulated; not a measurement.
{"formula": "CrSe3", "space_group": "P2_1/c", "property": "relaxed structure and formation energy", "method": {"name": "r²SCAN+rVV10", "program": "dft", "known_error": "On layered crystals in our tests, it missed measured formation enthalpies by 0.08 eV per atom and volumes by 1.9% on average. Its competing phases and elements may have used any of our builds. Put on one zero, their energies agreed within 0.13 meV per atom in nine of ten, but about one magnetic run in fifty ended in another state."}, "notes": ["A learned potential took the relaxation's first steps, and DFT finished it. No distortion of lower symmetry was looked for, except any that an order of spins or orbitals brings, so the crystal may be unstable against one.", "The hull is built from a list of measured and predicted phases of these elements, in the same method. Most of those were relaxed by a learned potential and then loosely by DFT, which in a few left the potential's cell as it was.", "In our tests the cohesive energies of 22 transition metals missed by 0.4 eV per atom on average, and a compound carries its elements' errors in proportion.", "A label such as Cr1 counts that element's sites, in the structure's order.", "The formation energy is relative to antiferromagnetic bcc Cr and trigonal Se.", "Our list of phases has no other structure of this formula, so none was compared.", "Without a U, the gap in r²SCAN+rVV10 of a compound with moments on an open d shell can be several times too narrow.", "r²SCAN+rVV10 can choose the wrong magnetic order, or give one to a crystal that really has none."], "caution": "Some of these results are doubtful; see the notes after them.", "structure": {"cell": {"a": 7.387, "b": 10.337, "c": 10.54, "beta": 117.99}, "sites": [["Cr", "4e", 0.0012, 0.0002, 0.1721], ["Cr", "4e", 0.0119, 0.2224, 0.5039], ["Se", "4e", 0.2265, 0.5901, 0.574], ["Se", "4e", 0.2149, 0.6121, 0.2333], ["Se", "4e", 0.2166, 0.6123, 0.909], ["Se", "4e", 0.2584, 0.1786, 0.927], ["Se", "4e", 0.2584, 0.1807, 0.2442], ["Se", "4e", 0.2874, 0.0458, 0.5948]], "relaxed_in": "r²SCAN+rVV10", "before_relaxation": {"source": "a guess, made by putting other elements into another crystal's structure, and relaxing or resizing it with learned potentials", "space_group": "P2_1/c", "cell": {"a": 7.563, "b": 10.706, "c": 10.71, "beta": 117.77}, "sites": [["Cr", "4e", 0.0006, 0, 0.1744], ["Cr", "4e", 0.0087, 0.2144, 0.5025], ["Se", "4e", 0.2056, 0.5934, 0.5673], ["Se", "4e", 0.2141, 0.6088, 0.2319], ["Se", "4e", 0.214, 0.6091, 0.9097], ["Se", "4e", 0.2386, 0.184, 0.9196], ["Se", "4e", 0.2389, 0.1847, 0.2373], ["Se", "4e", 0.2834, 0.0399, 0.5936]]}}, "values": {"formation_energy_eV_per_atom": -0.518, "energy_above_hull_meV_per_atom": 4, "cohesive_energy_eV_per_atom": 3.48, "band_gap_eV": 0.94, "gap_is_direct": false, "least_direct_gap_eV": 1.07, "density_g_per_cm3": 5.4, "volume_Å3_per_atom": 22.21, "magnetic_order": "antiferromagnetic", "kind_of_order_is_decided_in_this_method": true, "net_moment_μB_per_formula_unit": 0.0, "dimensions_of_bonding": 2, "is_polar": false, "nearest_neighbours_Å": {"Se–Se": 2.41, "Cr–Se": 2.48}, "neighbours": {"Cr1 and Cr2": "6 Se at 2.48 to 2.56 Å [CrSe₆ octahedron, angles 80 to 96°; more Se from 3.39 Å]", "Se1": "3 Cr (1 at 2.48 and 2 at 2.52 Å)", "Se2, Se3, Se4 and Se5": "1 Se at 2.41 Å and 2 Cr at 2.51 to 2.54 Å", "Se6": "2 Se at 2.41 Å and 1 Cr at 2.56 Å"}, "shortest_distances_of_other_pairs_Å": {"Cr–Cr": 3.39}, "lowest_mixture_of_other_formulas": [{"formula": "Cr2Se3", "space_group": "R-3", "share_of_atoms": 0.625, "formation_energy_eV_per_atom": -0.834, "structure_is_from": "the Materials Project"}, {"formula": "Se", "share_of_atoms": 0.375}], "energy_above_that_mixture_meV_per_atom": 4}, "notes_on_the_results": {"notes": ["Through its 6 Se, Cr1 shares edges with 3 Cr, and corners with 2 Cr (Cr–Se–Cr 110°). Through its 6 Se, Cr2 shares edges with 2 Cr, and corners with 2 Cr (Cr–Se–Cr 110°).", "The strongest bonds, judged by their lengths, form layers, and the shortest contact between those is Se–Se at 3.68 Å.", "The relaxed crystal is itself among the listed phases, one built by analogy with a form of CrTe₃.", "Against the structure on which the magnetic orders were first compared, the lowest one's relaxation strains the crystal by up to 2.3% and shifts atoms by up to 0.10 Å.", "The band gap is indirect, from the zone-boundary point k = (0, 0, 0.5) to a point near k = (0.32, 0.14, −0.02). The least direct gap lies at a point near k = (0.28, 0.18, −0.02). Here k is in the reciprocal axes of the conventional cell."]}, "run_times": {"relaxation_and_ground_state": ["The learned potential PET-OMat, first guess at the structure, which DFT may not use (32 atoms): 10 s on 4 vCPUs (Intel Xeon).", "r²SCAN+rVV10 single point, 58 runs: from 13 s (32 atoms, 20 k-points, light settings) to 2.4 min (32 atoms, 64 k-points, spin-polarised) on 16 vCPUs, summing to 42 min.", "r²SCAN+rVV10 relaxation, 11 runs (spin-polarised): from 19 s (32 atoms, 24 k-points, 2 steps) to 4.3 min (64 atoms, 18 k-points, 8 steps) on 16 vCPUs, summing to 24 min.", "r²SCAN+rVV10 single point with band energies, 3 runs (32 atoms, 60 k-points, spin-polarised): from 2.8 min (bands at 82 k-points) to 4.1 min (bands at 114 k-points) on 16 vCPUs (Intel Xeon), summing to 10 min.", "Together these used 20 vCPU-hours."]}}